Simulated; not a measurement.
{"material": "amorphous SiO₂/largely crystalline HfO₂ with an oxide layer of 75% Nb and 25% Sn", "family": "dipole layers between amorphous silica and largely crystalline hafnia", "design": {"dopant": "Nb", "codopant": "Sn", "share": 25}, "added_cations_1e14_per_cm2": {"Nb": 5.44, "Sn": 1.81}, "method": "Learned potentials made this structure. NEP89 quenched the two films, and PET-MAD relaxed them, and then, with every mass set to 25 u, melted the middle of the stack at 5000 K, held it at 3200 K for 4.5 ps, cooled it to 1400 K in 9 ps and then to 100 K, and relaxed it. r²SCAN at 500 eV (PAW, Γ point, dipole correction) then relaxed it for up to 12 steps, towards 0.12 eV/Å. Atoms tagged 0 stayed where the potentials put them, and those tagged 2 moved as one body. The undoped stacks' and crystalline oxides' values were calculated beforehand in the DFT code, with the same PAW files. A threshold shift is the vacuum step of a blank, which is the same stack with a layer of HfO₂, less this stack's.", "check_against_measurements": "This method missed its check: for six elements, differences between mean shifts were 0.32 V off, where 0.25 was allowed and predicting no change gives 0.44. That supports a large change's direction, and not its size. The other quantities are unchecked. No measured shift was compared for Nb. No measured shift was compared for Sn.", "limits": "There is no silicon channel, gate metal or fixed charge, and the layer was put at the interface by hand. The potentials have no explicit long-range electrostatics. PET-MAD's energies favour large dipoles more than r²SCAN's do, so it probably exaggerates differences between layers. The slab's free faces can set its gap. The melt's height is fixed by an assumed volume for each oxide, which the added thickness mostly repeats.", "note": "This is one small glass. Its step scatters from glass to glass by 0.6 to 1.2 V, depending on the layer, so only the mean of many is a prediction. A state's shares are as the DFT code divides it among the atoms, and another division would give other shares.", "zero_of_the_shifts": "The blank only adds HfO₂ to HfO₂, which should shift nothing, yet its vacuum step lies 0.26 ± 0.05 V from that of the stack with no layer, for an unknown cause. So the zero of these shifts is unsure by about that much, and those from the blank were mostly more negative than the measured ones. This layer's mean shift is negative from the blank and positive from the stack with no layer, so the calculation doesn't show which way it moves a threshold.", "threshold_shift_of_all_cells_V": {"mean": -0.261, "standard_error": 0.077, "cells": 123, "mean_from_the_stack_with_no_layer": 0.012}, "r2SCAN": {"vacuum_step_hafnia_less_silica_eV": -1.409, "slab_gap_eV": 3.436, "highest_filled_state_shares": {"Si": 0.01, "O": 0.95, "Hf": 0.03, "Nb": 0.01, "Sn": 0.0}, "lowest_empty_state_shares": {"Si": 0.01, "O": 0.34, "Hf": 0.02, "Nb": 0.62, "Sn": 0.01}, "threshold_shift_V": 0.168, "largest_force_left_eV_per_angstrom": 0.032, "dopants": {"Nb": {"effective_coordination_number": 4.83, "oxygen_bond_angstrom": 1.935, "share_of_its_oxygens_on_Si": 0.33, "share_of_its_oxygens_on_Hf": 0.52}, "Sn": {"effective_coordination_number": 5.77, "oxygen_bond_angstrom": 2.063, "share_of_its_oxygens_on_Si": 0.33, "share_of_its_oxygens_on_Hf": 0.42}}, "Si_O_Si_bridges": 41, "oxygens_on_one_Si": 14, "O_O_bonds": 0}, "structure_from_the_learned_potentials": {"cell_angstrom": [10.5, 10.5, 30.0], "elements": "Si Si O O O O Si Si O Si Si Si O O Si O O O O O Si Si Si O Si Si O O Si Si O Si O O O O O Si Si O O O O O O O O O O O Si O Si O O O Si O O O Si O O O O O O O O Si Si O O O O O Hf Hf Hf O O O Hf O O O O O Hf O Hf O Hf O O O O Hf O O Hf O Hf Hf Hf O O Hf Hf O Hf O O O O O Hf O O O O O Hf Hf Hf O Hf O Hf O O O O O O Hf O O O O O Hf O Hf O O O Nb O O O O O Sn O Sn O Nb O Nb O Nb O O O Nb Nb O O O O", "tags": "111011101000100000101010100111110001000011100110010010100101111001100101112111111212122221212121122212221112112222121112212121122211112222221121111111111111111111111111111", "positions_angstrom": [[0.346, 9.357, 10.334], [8.368, 0.865, 9.427], [1.798, 5.742, 9.788], [2.651, 1.291, 7.444], [5.487, 9.923, 13.987], [9.71, 0.014, 9.928], [8.333, 7.714, 17.693], [8.625, 1.405, 6.335], [10.028, 8.546, 11.497], [2.862, 2.906, 7.375], [1.826, 6.92, 8.728], [10.411, 3.842, 6.285], [3.28, 6.438, 12.837], [6.499, 3.457, 7.608], [7.624, 4.631, 7.652], [4.256, 3.054, 6.453], [7.015, 5.874, 6.828], [8.949, 10.359, 5.912], [7.148, 7.69, 18.899], [7.37, 8.236, 5.786], [7.086, 9.63, 14.288], [3.783, 0.12, 7.482], [2.722, 4.469, 10.154], [3.461, 9.398, 6.451], [8.464, 8.256, 11.843], [7.291, 8.768, 8.993], [8.755, 1.414, 7.978], [7.639, 0.367, 15.153], [0.424, 4.021, 12.132], [8.229, 3.894, 10.483], [0.272, 0.445, 14.721], [4.19, 6.616, 11.514], [2.096, 7.242, 5.582], [6.136, 8.044, 8.103], [7.091, 1.838, 5.849], [4.326, 2.383, 16.77], [9.135, 4.276, 7.198], [0.604, 6.722, 6.069], [6.324, 7.329, 6.639], [3.176, 3.6, 8.833], [2.129, 6.833, 15.184], [1.898, 1.915, 16.16], [8.012, 2.259, 10.242], [7.843, 4.937, 9.216], [9.776, 2.42, 5.703], [7.618, 8.153, 10.441], [1.079, 8.276, 9.326], [1.421, 3.504, 6.868], [3.222, 7.095, 7.904], [9.767, 4.058, 10.973], [3.409, 7.758, 6.426], [8.639, 8.682, 8.034], [7.011, 5.781, 12.532], [4.869, 7.239, 5.917], [3.694, 7.976, 10.721], [10.0, 7.893, 5.804], [8.78, 8.806, 6.385], [9.626, 7.682, 18.699], [7.026, 10.352, 9.241], [7.271, 4.417, 11.708], [3.444, 6.341, 14.431], [5.742, 6.645, 11.988], [1.848, 3.719, 11.311], [5.224, 0.85, 7.257], [3.758, 9.966, 8.943], [8.284, 6.782, 12.505], [4.069, 5.213, 10.688], [0.204, 5.249, 5.448], [0.657, 6.54, 7.686], [3.299, 9.589, 10.48], [5.748, 2.313, 6.736], [0.146, 2.768, 13.193], [1.745, 10.073, 10.778], [4.111, 9.452, 20.657], [7.947, 2.459, 24.546], [0.363, 5.99, 17.078], [5.62, 5.883, 19.282], [2.93, 4.329, 20.508], [3.053, 7.666, 20.513], [8.303, 9.141, 17.038], [4.126, 5.961, 20.749], [2.697, 5.964, 24.54], [0.461, 9.449, 18.991], [10.388, 2.462, 24.489], [2.04, 0.326, 18.782], [7.949, 5.958, 24.541], [2.69, 9.463, 24.544], [10.342, 7.714, 22.532], [9.093, 7.711, 24.119], [9.509, 5.963, 20.472], [6.506, 9.459, 23.019], [9.72, 4.242, 18.72], [9.094, 0.708, 24.121], [1.624, 5.929, 20.936], [7.62, 4.206, 22.73], [3.035, 10.172, 15.5], [8.134, 6.36, 16.785], [3.84, 0.71, 24.119], [5.092, 0.709, 22.534], [7.622, 0.706, 22.733], [5.945, 2.527, 18.935], [5.093, 7.708, 22.532], [3.84, 7.712, 24.116], [3.843, 4.211, 24.121], [8.424, 0.647, 20.441], [6.941, 9.413, 20.917], [9.565, 4.332, 15.357], [1.257, 5.964, 23.013], [5.578, 9.422, 19.253], [7.226, 2.518, 17.277], [6.507, 5.958, 23.018], [7.621, 7.71, 22.731], [5.092, 4.209, 22.536], [10.344, 0.71, 22.533], [9.478, 9.395, 20.582], [10.389, 5.963, 24.486], [8.574, 4.085, 17.149], [4.439, 1.176, 19.306], [2.195, 2.476, 20.938], [2.37, 7.714, 22.725], [2.372, 0.713, 22.728], [1.584, 9.509, 20.88], [6.506, 2.456, 23.019], [3.372, 0.589, 17.266], [1.254, 9.463, 23.014], [7.022, 0.542, 18.859], [2.932, 0.623, 20.583], [10.385, 9.463, 24.489], [1.257, 2.462, 23.016], [2.695, 2.463, 24.545], [4.896, 9.886, 17.459], [1.64, 7.622, 19.058], [6.758, 2.473, 20.773], [6.93, 6.016, 20.92], [5.131, 9.459, 24.487], [9.094, 4.207, 24.117], [5.137, 2.459, 24.493], [5.139, 5.963, 24.492], [7.942, 9.459, 24.552], [2.371, 4.212, 22.73], [9.57, 0.463, 18.647], [8.485, 4.177, 20.532], [10.343, 4.208, 22.531], [8.426, 7.677, 20.666], [9.28, 2.403, 20.679], [2.302, 9.241, 13.436], [7.199, 4.403, 18.901], [3.735, 10.419, 13.597], [7.859, 9.385, 12.861], [0.447, 5.382, 12.994], [3.586, 1.887, 13.928], [3.96, 4.82, 14.866], [10.358, 7.876, 14.734], [8.211, 0.646, 17.068], [1.557, 3.988, 15.12], [0.361, 5.87, 14.948], [4.67, 7.292, 14.906], [3.307, 3.088, 15.34], [0.901, 9.325, 16.943], [1.066, 9.254, 15.097], [4.62, 4.019, 19.303], [0.56, 5.878, 18.881], [4.574, 7.636, 19.056], [1.941, 4.629, 18.803], [9.513, 2.185, 16.485], [0.28, 2.414, 15.082], [6.276, 6.562, 15.556], [6.746, 5.398, 14.133], [7.086, 8.172, 15.044], [4.058, 10.405, 11.68], [5.635, 5.842, 17.14]]}, "structure_after_r2SCAN": {"cell_angstrom": [10.5, 10.5, 30.0], "elements": "Si Si O O O O Si Si O Si Si Si O O Si O O O O O Si Si Si O Si Si O O Si Si O Si O O O O O Si Si O O O O O O O O O O O Si O Si O O O Si O O O Si O O O O O O O O Si Si O O O O O Hf Hf Hf O O O Hf O O O O O Hf O Hf O Hf O O O O Hf O O Hf O Hf Hf Hf O O Hf Hf O Hf O O O O O Hf O O O O O Hf Hf Hf O Hf O Hf O O O O O O Hf O O O O O Hf O Hf O O O Nb O O O O O Sn O Sn O Nb O Nb O Nb O O O Nb Nb O O O O", "tags": "111011101000100000101010100111110001000011100110010010100101111001100101112111111212122221212121122212221112112222121112212121122211112222221121111111111111111111111111111", "positions_angstrom": [[0.402, 9.367, 10.287], [8.385, 0.846, 9.422], [1.831, 5.763, 9.807], [2.651, 1.291, 7.444], [5.698, 9.982, 13.847], [9.738, 0.003, 9.907], [8.62, 7.662, 17.425], [8.625, 1.405, 6.335], [10.124, 8.472, 11.399], [2.862, 2.906, 7.375], [1.826, 6.92, 8.728], [10.411, 3.842, 6.285], [3.401, 6.4, 12.753], [6.499, 3.457, 7.608], [7.624, 4.631, 7.652], [4.256, 3.054, 6.453], [7.015, 5.874, 6.828], [8.949, 10.359, 5.912], [7.431, 7.653, 18.618], [7.37, 8.236, 5.786], [7.269, 9.619, 14.16], [3.783, 0.12, 7.482], [2.786, 4.495, 10.124], [3.461, 9.398, 6.451], [8.57, 8.194, 11.754], [7.291, 8.768, 8.993], [8.755, 1.414, 7.978], [7.882, 0.351, 14.98], [0.5, 3.998, 11.984], [8.285, 3.862, 10.427], [0.562, 0.435, 14.529], [4.296, 6.611, 11.432], [2.096, 7.242, 5.582], [6.136, 8.044, 8.103], [7.091, 1.838, 5.849], [4.62, 2.354, 16.56], [9.135, 4.276, 7.198], [0.604, 6.722, 6.069], [6.324, 7.329, 6.639], [3.176, 3.6, 8.833], [2.278, 6.84, 15.054], [2.165, 1.943, 16.005], [8.037, 2.236, 10.232], [7.843, 4.937, 9.216], [9.776, 2.42, 5.703], [7.662, 8.112, 10.401], [1.144, 8.321, 9.256], [1.421, 3.504, 6.868], [3.222, 7.095, 7.904], [9.849, 4.03, 10.822], [3.409, 7.758, 6.426], [8.639, 8.682, 8.034], [7.111, 5.746, 12.44], [4.869, 7.239, 5.917], [3.773, 7.974, 10.682], [10.0, 7.893, 5.804], [8.78, 8.806, 6.385], [9.9, 7.585, 18.449], [7.026, 10.352, 9.241], [7.36, 4.355, 11.676], [3.614, 6.348, 14.34], [5.852, 6.621, 11.901], [1.947, 3.687, 11.248], [5.224, 0.85, 7.257], [3.758, 9.966, 8.943], [8.396, 6.725, 12.416], [4.158, 5.23, 10.585], [0.204, 5.249, 5.448], [0.657, 6.54, 7.686], [3.335, 9.571, 10.458], [5.748, 2.313, 6.736], [0.223, 2.731, 13.01], [1.79, 10.07, 10.772], [4.402, 9.367, 20.395], [8.264, 2.36, 24.263], [0.562, 5.892, 16.84], [5.884, 5.78, 19.066], [3.194, 4.228, 20.219], [3.332, 7.584, 20.232], [8.679, 9.092, 16.779], [4.384, 5.866, 20.505], [3.014, 5.865, 24.257], [0.748, 9.355, 18.721], [10.706, 2.363, 24.206], [2.336, 0.222, 18.516], [8.266, 5.859, 24.258], [3.008, 9.364, 24.261], [10.66, 7.616, 22.249], [9.411, 7.612, 23.836], [9.806, 5.87, 20.212], [6.824, 9.36, 22.736], [9.98, 4.143, 18.472], [9.412, 0.609, 23.838], [1.895, 5.828, 20.65], [7.937, 4.107, 22.446], [3.242, 10.132, 15.33], [8.36, 6.316, 16.529], [4.158, 0.611, 23.836], [5.41, 0.61, 22.251], [7.939, 0.608, 22.45], [6.23, 2.448, 18.668], [5.41, 7.609, 22.249], [4.158, 7.613, 23.833], [4.16, 4.112, 23.838], [8.724, 0.561, 20.199], [7.234, 9.33, 20.646], [9.789, 4.269, 15.131], [1.574, 5.865, 22.73], [5.869, 9.333, 18.994], [7.489, 2.446, 17.02], [6.824, 5.859, 22.735], [7.938, 7.611, 22.448], [5.41, 4.11, 22.253], [10.661, 0.611, 22.25], [9.772, 9.301, 20.332], [10.707, 5.864, 24.203], [8.819, 4.015, 16.912], [4.724, 1.108, 19.069], [2.463, 2.378, 20.659], [2.688, 7.615, 22.442], [2.689, 0.614, 22.444], [1.884, 9.399, 20.605], [6.823, 2.357, 22.736], [3.679, 0.562, 17.044], [1.572, 9.365, 22.731], [7.318, 0.464, 18.605], [3.219, 0.528, 20.315], [10.702, 9.365, 24.205], [1.575, 2.363, 22.733], [3.013, 2.364, 24.262], [5.195, 9.839, 17.209], [1.917, 7.52, 18.779], [7.071, 2.38, 20.504], [7.226, 5.94, 20.648], [5.449, 9.36, 24.204], [9.411, 4.108, 23.833], [5.455, 2.36, 24.21], [5.457, 5.864, 24.209], [8.259, 9.36, 24.269], [2.689, 4.113, 22.446], [9.873, 0.392, 18.42], [8.78, 4.071, 20.27], [10.661, 4.109, 22.248], [8.723, 7.594, 20.388], [9.59, 2.311, 20.43], [2.521, 9.198, 13.273], [7.464, 4.32, 18.652], [3.94, 10.431, 13.474], [8.018, 9.36, 12.738], [0.527, 5.382, 12.798], [3.791, 1.886, 13.746], [4.15, 4.846, 14.779], [10.528, 7.845, 14.489], [8.515, 0.588, 16.855], [1.775, 3.947, 14.825], [0.529, 5.85, 14.734], [4.828, 7.317, 14.788], [3.54, 3.077, 15.17], [1.119, 9.217, 16.706], [1.27, 9.192, 14.86], [4.897, 3.92, 19.079], [0.821, 5.787, 18.639], [4.862, 7.548, 18.818], [2.216, 4.544, 18.512], [9.791, 2.137, 16.3], [0.513, 2.394, 14.868], [6.438, 6.547, 15.413], [6.864, 5.352, 14.027], [7.235, 8.177, 14.923], [4.176, 10.411, 11.571], [5.853, 5.749, 16.963]]}, "run_times": ["melt and quench of 2 cells with the learned potential PET-MAD, 64 runs (171 atoms): 3,361 to 6,929 s each on 4 vCPUs (AMD EPYC, Intel Xeon).", "r²SCAN relaxation, 128 runs (171 atoms): 155 to 892 s each on 16 vCPUs (AMD EPYC, Intel Xeon).", "HSE06 single point, 4 runs (171 atoms): 633 to 824 s each on 16 vCPUs (AMD EPYC, Intel Xeon)."]}